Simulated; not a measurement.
{"formula": "Ga4SiSe7", "space_group": "Pc", "property": "refractive index and optical absorption", "method": {"name": "r²SCAN+rVV10 by independent particles, moved to HSE06's gap, without excitons, local fields, phonons or spin–orbit coupling", "program": "dft", "known_error": "In our tests on 54 crystals with direct gaps over 1.2 eV, it missed the refractive index measured below the gap by 3% on average, while Abbe numbers were about a quarter too high, and absorption near the edge was often only half the measured."}, "notes": ["The onsets share the error of HSE06's gap. In our tests on 150 semiconductors to which it gave 1 to 4 eV, HSE06 missed the measured gap by 0.3 eV on average, and was up to about 1 eV too narrow in ionic ones.", "The remaining notes are on the crystal's structure and ground state.", "The gap in r²SCAN+rVV10 is typically 20 to 30% too narrow, by our tests."], "caution": "The crystal's structure or ground state is in some doubt; see the notes after the results.", "structure": {"cell": {"a": 7.483, "b": 6.718, "c": 13.011, "beta": 107.84}, "sites": [["Ga", "2a", 0, 0.081, 0], ["Ga", "2a", 0.2588, 0.4217, 0.5072], ["Ga", "2a", 0.3834, 0.2505, 0.2465], ["Ga", "2a", 0.5172, 0.0863, 0.0038], ["Si", "2a", 0.8777, 0.3075, 0.2257], ["Se", "2a", 0.0974, 0.0483, 0.1961], ["Se", "2a", 0.2162, 0.2509, 0.9231], ["Se", "2a", 0.3594, 0.413, 0.6961], ["Se", "2a", 0.5001, 0.2597, 0.4447], ["Se", "2a", 0.6242, 0.0524, 0.1999], ["Se", "2a", 0.7294, 0.2785, 0.9457], ["Se", "2a", 0.9602, 0.2566, 0.4271]], "relaxed_in": "r²SCAN+rVV10", "starting_structure": "a guess, made by putting other elements into another crystal's structure, and relaxing or resizing it with learned potentials"}, "values": {"refractive_index_at_long_wavelengths": 2.63, "electronic_permittivity": 6.89, "refractive_index_at_589_nm": 2.86, "refractive_index_at_589_nm_by_polarisation": {"at 6° from a": 2.81, "along b": 2.82, "nearly perpendicular to the ab plane": 2.96}, "birefringence_at_long_wavelengths": 0.101, "birefringence_at_589_nm": 0.147, "abbe_number": null, "onset_of_direct_absorption_at_1_per_μm_eV": 2.6, "onset_above_band_gap_eV": 0.27, "onset_of_direct_absorption_at_10_per_μm_eV": 3.08, "direct_absorption_at_589_nm_per_μm": 0, "efficiency_of_an_ideal_solar_cell_0.5_μm_thick_by_direct_absorption_percent": 10.9}, "ground_state": {"method": "r²SCAN+rVV10", "program": "dft", "energy_above_hull_meV_per_atom": 89, "magnetic_order": "none"}, "notes_on_the_results": {"notes": ["Every transition is moved up by 0.49 eV, which makes the least direct gap 2.37 eV, as in HSE06. The band gap in HSE06 is 2.33 eV, and without phonons nothing is absorbed between the two.", "The transition across r²SCAN+rVV10's least direct gap, at Γ, is weak: its Kane energy 2|p|²/m is 0.88 eV, as a mean over polarisations. The first transition at that point whose mean Kane energy is 1 eV or more lies 0.36 eV higher.", "Some polarisation reaches 1 per μm at 2.41 eV, and at 2.77 eV all of them do, a spread of 0.37 eV. The first polarisation lies along b and the last nearly perpendicular to the bc plane, 90° apart.", "Up to 9 eV, the mean ε₂, smoothed by 0.1 eV, has a peak of 11 at 5.5 eV.", "The mean index rises by 0.2587 from 656 to 486 nm, for an Abbe number of 7.2, which doesn't count, since the crystal absorbs at or near those wavelengths.", "Sunlight (AM1.5G) offers 8.5 mA/cm² above the band gap of 2.33 eV, of which a film 500 nm thick on a mirror, with no reflection at its front, absorbs 5.9. With only the radiative loss of a perfect absorber with that gap, a film's efficiency would be 10.9%.", "The remaining notes are on the crystal's structure and ground state.", "The crystal's relaxation moved far from the starting structure."]}, "run_times": {"this_property": ["HSE06 single point with band energies (24 atoms, 18 k-points, bands at 6 k-points): 62 s on 32 vCPUs (Intel Xeon).", "r²SCAN+rVV10 single point with independent-particle optics (24 atoms, 36 k-points, 18-point k-mesh for the optics, 280 bands, k·p interpolation between the k-points): 81 s on 16 vCPUs (Intel Xeon).", "r²SCAN+rVV10 single point with independent-particle optics (24 atoms, 36 k-points, 1 k-point for the optics, 43 empty bands): 27 s on 16 vCPUs (AMD EPYC).", "Together these used 62 vCPU-minutes."]}}